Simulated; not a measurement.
{"formula": "Ba2InO3Br", "space_group": "P4/nmm", "property": "orbital make-up of the electronic states", "method": {"name": "r²SCAN, with Löwdin's projections of the states", "program": "our DFT code", "known_error": "In our tests on 61 crystals, our DFT code and VASP agreed within 0.05 eV on a centre and 1 point on a share nine times in ten, but another choice of orbitals often changes a share by 10 to 60% of itself, and typically moves a centre by 0.1 eV, or by 0.3 for an early metal's d and 0.7 for a metal's p."}, "notes": ["Our DFT code projects the states on free atoms' orbitals, made orthogonal by Löwdin's method, and our own script averages over energy, so counts and shares are approximate.", "A shell's centre is the mean energy of the middle 80% of its filled states, over all its element's atoms, and its marks are the means around their 10% and 90% points. Its count includes its share of the bonds, so a formally empty shell has one too.", "What a shell has below the lowest energy that is counted, as in the 2s bands of N, O and F, is left out, so its count can be short.", "Energies are from the valence-band top, and states are counted down to −12 eV, or −17 for Ba 5p and In 5s. A shell may have gaps between its marks, so its centre is a mean and needn't be a level. Weight in a distant band can pull a mark far out, and the centre too.", "The shares of the highest filled and the lowest empty state are means over any states that are degenerate with them. Those within 0.3 eV can differ, since a flatter band nearby can outweigh that state.", "The rest of the states lies in shells that aren't named, such as most elements' outer s, or in no orbital, as between the atoms. At the lowest empty state it is so large that the named shells are a poor description. Most metals' empty p shells aren't projected on, so their neighbours' counts and shares take in part of that weight.", "The empty d shell of Ba is projected on for the shares, and not for the counts.", "The d shell of Ba is wide enough to take in part of the neighbours' states, so its weight in the filled states can be too high.", "These states are calculated without spin–orbit coupling, which would split Ba 5p, Br 4p and In 5p.", "The remaining notes are on the crystal's structure and ground state.", "The gap in r²SCAN is typically 20 to 30% too narrow, by our tests."], "values": {"filled_shells": {"Ba 5p": {"electrons_per_atom": 5.9, "centre_eV": -10.92, "lower_mark_eV": -11.2, "upper_mark_eV": -10.3}, "In 5s": {"electrons_per_atom": 0.6, "centre_eV": -4.83, "lower_mark_eV": -9.5, "upper_mark_eV": -3.2}, "In 5p": {"electrons_per_atom": 0.8, "centre_eV": -2.7, "lower_mark_eV": -6.4, "upper_mark_eV": -1.4}, "O 2p": {"electrons_per_atom": 5.2, "centre_eV": -1.35, "lower_mark_eV": -3.6, "upper_mark_eV": -0.5}, "Br 4p": {"electrons_per_atom": 5.7, "centre_eV": -2.03, "lower_mark_eV": -2.9, "upper_mark_eV": -1.2}}, "shares_within_0.3_eV_of_the_valence_band_top_percent": {"O 2p": 93, "Ba 5d": 1, "the rest": 6}, "shares_within_0.3_eV_of_the_conduction_band_bottom_percent": {"In 5s": 40, "O 2p": 10, "In 5p": 7, "Br 4p": 5, "Ba 5d": 2, "the rest": 36}, "shares_of_the_highest_filled_state_percent": {"O 2p": 94, "the rest": 6}, "shares_of_the_lowest_empty_state_percent": {"In 5s": 39, "O 2p": 8, "In 5p": 6, "Br 4p": 4, "the rest": 43}}, "structure": {"origin_choice": 2, "cell": {"a": 4.26, "c": 15.612}, "sites": [["Ba", "2c", 0.25, 0.25, 0.0912], ["Ba", "2c", 0.25, 0.25, 0.3374], ["In", "2c", 0.25, 0.25, 0.7947], ["O", "2c", 0.25, 0.25, 0.9284], ["O", "4f", 0.75, 0.25, 0.2277], ["Br", "2c", 0.25, 0.25, 0.5779]], "relaxed_in": "r²SCAN", "starting_structure": "a calculated one from the Materials Project"}, "ground_state": {"method": "r²SCAN", "program": "our DFT code", "energy_above_hull_meV_per_atom": 0, "magnetic_order": "none"}, "notes_on_the_results": {"notes": ["The highest energy at which Ba 5p holds most of the states is −10.56 eV, and the next band begins 4.60 eV above that."]}, "run_times": {"this_property": ["Our DFT code, r²SCAN single point with density of states, 2 runs (14 atoms, 108 k-points, 676-point k-mesh for the density of states): 17 to 18 s each on 16 vCPUs (AMD EPYC).", "Of these, the runs added for the analysis of the shells (methods run: r²SCAN) used 4.5 vCPU-minutes.", "Of these, the runs added for the analysis of the band edges (methods run: r²SCAN) used 4.8 vCPU-minutes.", "A calculation may also rest on runs that weren't added for it."]}}